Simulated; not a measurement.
{"series": "Zr(N(CH3)2)(Cp)* → Zr(Cp)* + N(CH3)2* (Cp is cyclopentadienyl, C5H5), on the clean faces of conductors", "what_changes": "the face", "about": "These values are gathered from the members' own records, and the series may have further members that aren't given here. A pair of members is compared in the methods that have both. The methods disagree on it if two put it in opposite orders, each by more than any stated margin, and it's otherwise too close to tell if one is within that margin. Signs are counted likewise. A percentage is null where the mean size is within the margin. Agreement between methods doesn't show that they're right.", "quantities": [{"quantity": "the reaction's energy, in eV", "methods_and_checks": ["Plane-wave PAW DFT. rev-vdW-DF2 made the structures and vibrations, from starts that learned potentials proposed, and r²SCAN+rVV10, optB88-vdW and RPBE are single points on those structures. optB88-vdW is close kin to rev-vdW-DF2, so their agreement shows little, and RPBE has no dispersion, so it binds large fragments too weakly. A star marks what is adsorbed. Each fragment is alone in its cell on a clean face, where a film that grows is crowded and rough. Energies are electronic, with no zero-point energy unless they say so. Against 9 binding energies of H, O and small molecules on Ru, Rh and Ir, derived from measurements, the mean absolute error was 0.33 eV (29% of the mean size) in rev-vdW-DF2, 0.49 (43%) in r²SCAN+rVV10, 0.33 (29%) in optB88-vdW and 0.29 (25%) in RPBE. In rev-vdW-DF2, all of them were too strong. RPBE's error is mostly that of NH₃ and two alkanes, which it binds too weakly or not at all. In rev-vdW-DF2, 7 differences between them of over 0.2 eV (0.61 on average) were 25% off, and 100% had the right sign. So rev-vdW-DF2 missed our pass mark (0.2 eV and 25%, with differences under 50% off and 85% right in sign). Trends between faces are barely tested. No measured case had a halogen, a precursor or a large ligand, or was on Mo or a compound. In all 26 whole reactions that were checked against tabulated enthalpies (of metal halides, carbonyls and RuO₄), all four methods put the way from the gaseous precursor to the film too far uphill, by a mean 1.6 to 1.9 eV a molecule (47% to 57% of the mean size). Their spread doesn't show this error, and how it's shared among the steps is unknown."], "members": [{"member": "D0₂₃-ZrAl₃(110)", "rev-vdW-DF2": -0.37, "r²SCAN+rVV10": -0.36, "optB88-vdW": -0.36, "RPBE": -0.59}, {"member": "ZrSi₂(021)", "rev-vdW-DF2": -0.73, "r²SCAN+rVV10": -0.79, "optB88-vdW": -0.68, "RPBE": -0.91}], "agreement": {"margin": 0.05, "all methods but RPBE": {"on_each_member's_sign": {"agree": 2, "disagree": 0}, "on_each_pair's_order": {"agree": 1, "disagree": 0}}, "all methods": {"on_each_member's_sign": {"agree": 2, "disagree": 0}, "on_each_pair's_order": {"agree": 1, "disagree": 0}}, "r²SCAN+rVV10 against rev-vdW-DF2": {"on_each_member's_sign": {"agree": 2, "disagree": 0}, "on_each_pair's_order": {"agree": 1, "disagree": 0}, "mean_difference": -0.025, "mean_absolute_difference_as_percent_of_the_mean_size": 6.4, "mean_absolute_difference_in_changes_between_members_as_percent_of_their_mean_size": 19.4}, "optB88-vdW against rev-vdW-DF2": {"on_each_member's_sign": {"agree": 2, "disagree": 0}, "on_each_pair's_order": {"agree": 1, "disagree": 0}, "mean_difference": 0.03, "mean_absolute_difference_as_percent_of_the_mean_size": 5.5, "mean_absolute_difference_in_changes_between_members_as_percent_of_their_mean_size": 11.1}, "RPBE against rev-vdW-DF2": {"on_each_member's_sign": {"agree": 2, "disagree": 0}, "on_each_pair's_order": {"agree": 1, "disagree": 0}, "mean_difference": -0.2, "mean_absolute_difference_as_percent_of_the_mean_size": 36.4, "mean_absolute_difference_in_changes_between_members_as_percent_of_their_mean_size": 11.1}}}, {"quantity": "the barrier, as the rise from the reactants to the highest of them, the top and the products, in eV", "methods_and_checks": ["Plane-wave PAW DFT. rev-vdW-DF2 made the structures and vibrations, from starts that learned potentials proposed, and r²SCAN+rVV10, optB88-vdW and RPBE are single points on those structures. optB88-vdW is close kin to rev-vdW-DF2, so their agreement shows little, and RPBE has no dispersion, so it binds large fragments too weakly. A star marks what is adsorbed. Each fragment is alone in its cell on a clean face, where a film that grows is crowded and rough. Energies are electronic, with no zero-point energy unless they say so. Against 15 barriers of small molecules on Ru, Rh, Ir and NiAl, derived from measurements (three are those of functionals that match molecular beams, one of them RPBE), the mean absolute error was 0.41 eV (46% of the mean size) in rev-vdW-DF2, 0.50 (55%) in r²SCAN+rVV10, 0.35 (39%) in optB88-vdW and 0.16 (18%) in RPBE. On average rev-vdW-DF2 put the 7 from the gas 0.56 eV (77%) too low, the 5 splittings on the surface 0.29 eV (31%) too low and the 3 recombinations 0.28 eV (22%) too high. In rev-vdW-DF2, 29 differences between them of over 0.2 eV (0.87 on average) were 58% off, and 86% had the right sign. So rev-vdW-DF2 missed our pass mark (0.2 eV and 25%, with differences under 50% off and 85% right in sign). RPBE met it. Trends between faces are barely tested. No measured case had a halogen, a precursor or a large ligand, or was on Mo or a silicide. In all 26 whole reactions that were checked against tabulated enthalpies (of metal halides, carbonyls and RuO₄), all four methods put the way from the gaseous precursor to the film too far uphill, by a mean 1.6 to 1.9 eV a molecule (47% to 57% of the mean size). Their spread doesn't show this error, and how it's shared among the steps is unknown."], "members": [{"member": "D0₂₃-ZrAl₃(110)", "rev-vdW-DF2": 1.02, "r²SCAN+rVV10": 1.15, "optB88-vdW": 0.99, "RPBE": 0.81}, {"member": "ZrSi₂(021)", "rev-vdW-DF2": 0.3, "r²SCAN+rVV10": 0.28, "optB88-vdW": 0.27, "RPBE": 0.0}], "agreement": {"margin": 0.05, "all methods but RPBE": {"on_each_member's_sign": {"agree": 2, "disagree": 0}, "on_each_pair's_order": {"agree": 1, "disagree": 0}}, "all methods": {"on_each_member's_sign": {"agree": 1, "disagree": 0, "too_close_to_tell": 1}, "on_each_pair's_order": {"agree": 1, "disagree": 0}}, "r²SCAN+rVV10 against rev-vdW-DF2": {"on_each_member's_sign": {"agree": 2, "disagree": 0}, "on_each_pair's_order": {"agree": 1, "disagree": 0}, "mean_difference": 0.055, "mean_absolute_difference_as_percent_of_the_mean_size": 11.4, "mean_absolute_difference_in_changes_between_members_as_percent_of_their_mean_size": 20.8}, "optB88-vdW against rev-vdW-DF2": {"on_each_member's_sign": {"agree": 2, "disagree": 0}, "on_each_pair's_order": {"agree": 1, "disagree": 0}, "mean_difference": -0.03, "mean_absolute_difference_as_percent_of_the_mean_size": 4.5, "mean_absolute_difference_in_changes_between_members_as_percent_of_their_mean_size": 0.0}, "RPBE against rev-vdW-DF2": {"on_each_member's_sign": {"agree": 1, "disagree": 0, "too_close_to_tell": 1}, "on_each_pair's_order": {"agree": 1, "disagree": 0}, "mean_difference": -0.255, "mean_absolute_difference_as_percent_of_the_mean_size": 38.6, "mean_absolute_difference_in_changes_between_members_as_percent_of_their_mean_size": 12.5}}}]}